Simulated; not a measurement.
{"formula": "Ru2CrGe", "space_group": "Fm-3m", "property": "surface energy and band edges", "of": {"face": "(1 1 1)", "terminations": ["half a plane of Ru, with Ge at 0.86 Å beneath it as cut", "half a plane of Ru, with Cr at 0.86 Å beneath it as cut"]}, "method": {"name": "r²SCAN on a slab, with HSE06 for the band edges that are marked so", "program": "dft", "known_error": "Magnets with a gap are untested, and on ten faces of other crystals ionisation energies were on average 0.8 eV too low in r²SCAN and 0.4 eV off in HSE06, and up to 1.7 and 1.1 too low."}, "notes": ["The slab was started in the crystal's magnetic order, and no other was tried at the face.", "The band edges given are the crystal's own.", "The surface stress is rough: in our test on one face of a metal, it went from 0.8 to 1.9 N/m with the mesh and the thickness.", "The moments are sizes, for each element's outermost atoms, however deep those lie. Each is within a sphere whose radius is about 0.4 of its atom's shortest bond, so a change in that bond at the face changes the value by that alone.", "The cut leaves half of one plane on each side, and a face that ends in a whole plane can have very different values.", "The cut breaks 19.5 Cr–Ge (2.98 Å), 19.5 Ru–Cr (2.58 Å) and 19.5 Ru–Ge (2.58 Å) bonds per nm², besides 19.5 Ru–Ru (2.98 Å) contacts, for the two new faces together.", "The slab's two sides differ, so its energy and stress are their means, and any pair of numbers is in the order of the terminations.", "The slab's atoms weren't shaken in DFT, so any distortion that orders the orbitals at the face may have been missed. In our tests with a U on six faces whose ions have a choice of orbitals, shaking lowered two surface energies, by 12 and 23%.", "The slab is bare and stoichiometric. A learned potential (PET-OMat) chose its cut and starting positions, from which r²SCAN relaxed it, with its middle held. A reconstruction may have been missed.", "The remaining notes are on the crystal's structure and ground state.", "r²SCAN can choose the wrong magnetic order, or give one to a crystal that really has none."], "caution": "Some of these results are doubtful; see the notes after them.", "values": {"mean_surface_energy_J_per_m2": 2.86, "ionisation_energy_eV": [3.91, 3.83], "electron_affinity_eV": [3.79, 3.71], "ionisation_energy_hse06_eV": [4.0, 3.64], "electron_affinity_hse06_eV": [3.66, 3.3], "work_function_eV": [4.38, 4.3], "mean_tensile_surface_stress_averaged_over_directions_N_per_m": 1.4, "outer_atoms_move_out_from_slab_middle_A": [{"Ru": -0.37}, {"Ru": -0.25}], "moment_within_spheres_of_topmost_atoms_μB": [{"Cr": {"least": 1.89, "greatest": 2.26}}, {"Cr": 2.89}], "their_moment_within_spheres_in_the_crystal_μB": [{"Cr": 2.33}, {"Cr": 2.33}]}, "structure": {"cell": {"a": 5.964}, "sites": [["Ru", "8c", 0.25, 0.25, 0.25], ["Cr", "4a", 0, 0, 0], ["Ge", "4b", 0.5, 0.5, 0.5]], "relaxed_in": "r²SCAN", "starting_structure": "a calculated one from the Materials Project", "slab": {"atoms": 80, "thickness_A": 17.2, "surface_cell": {"a": 7.31, "b": 8.43, "gamma": 90.0}}}, "ground_state": {"method": "r²SCAN", "program": "dft", "energy_above_hull_meV_per_atom": 0, "magnetic_order": "antiferromagnetic"}, "notes_on_the_results": {"notes": ["The slab has no gap. That may be because its faces have states of their own or charge passes between them, but also because its d or f electrons have filled other orbitals than in the crystal, so all its values are doubtful.", "In the slab's middle the Fermi level lies 0.5 eV under the crystal's gap. In a thick crystal, charge would pass between the face and the inside and bend the bands, so the ionisation energy and the affinity may be too low by about as much.", "HSE06 was run on a mesh that is coarse for a slab with no gap, so its band edges are less sure.", "HSE06 changes the step in potential across the face by 0.4 eV, far more than usual, so its band edges are less sure.", "Another cut of this face gives 2.93 J/m², as the mean of its two sides.", "Another cut of this face gives 2.93 J/m².", "The remaining notes are on the crystal's structure and ground state.", "Calculated moments can open a gap as narrow as this crystal's in one that is really a metal, as r²SCAN's do in TaSe₂, though a real gap may also be wider."]}, "run_times": {"this_property": ["The learned potential PET-OMat, first guess at the structure, which DFT may not use (16 atoms): 9 s on 4 vCPUs (AMD EPYC).", "The learned potential PET-OMat, screening and relaxations of candidate slabs, 4 runs: from 24 s (at most 96 atoms, 1 face) to 2.3 min (at most 96 atoms, 6 faces) on 16 vCPUs, summing to 4.4 min.", "r²SCAN relaxation in a fixed cell, 14 runs (spin-polarised, cell with vacuum): from 84 s (48 atoms, 12 k-points, 6 steps) to 16 min (80 atoms, 25 k-points, 8 steps) on 16 vCPUs, summing to 55 min.", "r²SCAN relaxation in a fixed cell (48 atoms, 25 k-points, spin-polarised, cell with vacuum, 2 steps): 5 s on one H100 GPU.", "r²SCAN single point, 23 runs (spin-polarised): from 19 s (48 atoms, 9 k-points, cell with vacuum) to 18 min (80 atoms, 56 k-points, cell with vacuum) on 16 vCPUs, summing to 1.9 h.", "r²SCAN single point, 3 runs (16 atoms, spin-polarised): from 56 s (150 k-points) to 4.3 min (1,024 k-points) on 4 vCPUs, summing to 6.8 min.", "HSE06 single point with band energies (16 atoms, 32 k-points, bands at 3 k-points, spin-polarised): 58 s on 16 vCPUs (AMD EPYC).", "HSE06 single point (16 atoms, 32 k-points, spin-polarised): 94 s on 16 vCPUs (AMD EPYC).", "HSE06 single point with band energies, 2 runs (16 atoms, 32 k-points, bands at 4 k-points, spin-polarised): 62 to 65 s each on 16 vCPUs (AMD EPYC).", "r²SCAN single point with band energies, 2 runs (16 atoms, bands at 1 k-point, spin-polarised): 14 s (32 k-points) and 24 s (5×5×5 k-mesh) on 4 vCPUs (AMD EPYC).", "HSE06 single point, unfinished (48 atoms, 9 k-points, spin-polarised, cell with vacuum): 5.0 h on 16 vCPUs (AMD EPYC).", "HSE06 single point, 4 runs (spin-polarised, cell with vacuum): from 5.5 min (32 atoms, 16 k-points) to 17 min (48 atoms, 9 k-points) on 16 vCPUs, summing to 49 min.", "Together these used 141 vCPU-hours and 5 s of an H100.", "These runs were for 5 cuts of its faces together."]}}